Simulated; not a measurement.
{"formula": "Ti2NbGe2", "space_group": "P4/mbm", "property": "relaxed structure and formation energy", "method": {"name": "r²SCAN", "program": "dft", "known_error": "On alloys and other crystals with few anions or none in our tests, it missed measured formation enthalpies by 0.05 eV per atom and volumes by 1.5% on average. Its competing phases and elements may have used one too. Put on one zero, their energies agreed within 0.13 meV per atom in nine of ten, but about one magnetic run in fifty ended in another state."}, "notes": ["A learned potential took the relaxation's first steps, and DFT finished it. No distortion of lower symmetry was looked for, except any that an order of spins or orbitals brings, so the crystal may be unstable against one.", "The hull is built from a list of measured and predicted phases of these elements, in the same method. Most of those were relaxed by a learned potential and then loosely by DFT, which in a few left the potential's cell as it was.", "In our tests the cohesive energies of 22 transition metals missed by 0.4 eV per atom on average, and a compound carries its elements' errors in proportion.", "The states at the Fermi level are averaged over about 0.1 eV.", "The formation energy is relative to ω-Ti (lower in r²SCAN than its usual form), bcc Nb and diamond Ge.", "Our list of phases has no other structure of this formula, so none was compared."], "structure": {"cell": {"a": 6.821, "c": 3.471}, "sites": [["Ti", "4g", 0.1709, 0.6709, 0], ["Nb", "2b", 0, 0, 0.5], ["Ge", "4h", 0.3694, 0.8694, 0.5]], "relaxed_in": "r²SCAN", "before_relaxation": {"source": "a calculated one from the Open Quantum Materials Database", "space_group": "P4/mbm", "cell": {"a": 6.862, "c": 3.458}, "sites": [["Ti", "4g", 0.1703, 0.6703, 0], ["Nb", "2b", 0, 0, 0.5], ["Ge", "4h", 0.3686, 0.8686, 0.5]]}}, "values": {"formation_energy_eV_per_atom": -0.676, "energy_above_hull_meV_per_atom": 19, "cohesive_energy_eV_per_atom": 5.39, "band_gap_eV": 0.0, "states_at_fermi_level_per_eV_per_atom": 0.47, "unenhanced_sommerfeld_coefficient_mJ_per_K2_per_mol_of_atoms": 1.1, "density_g_per_cm3": 6.87, "volume_Å3_per_atom": 16.15, "magnetic_order": "none", "dimensions_of_bonding": 3, "is_polar": false, "nearest_neighbours_Å": {"Ge–Ge": 2.52, "Ti–Ge": 2.58, "Nb–Ge": 2.67}, "neighbours": {"Ti": "6 Ge (2 at 2.58 and 4 at 2.71 Å), 4 Nb at 3.07 Å and 1 Ti at 3.30 Å", "Nb": "4 Ge at 2.67 Å, 8 Ti at 3.07 Å and 2 Nb at 3.47 Å", "Ge": "1 Ge at 2.52 Å, 6 Ti (2 at 2.58 and 4 at 2.71 Å) and 2 Nb at 2.67 Å"}, "lowest_mixture_of_other_formulas": [{"formula": "Ti3Nb7Ge6", "space_group": "Cm", "share_of_atoms": 0.457, "formation_energy_eV_per_atom": -0.641, "structure_is_from": "our own calculations"}, {"formula": "Ti5Ge4", "space_group": "Pnma", "share_of_atoms": 0.36, "formation_energy_eV_per_atom": -0.737, "structure_is_from": "the Materials Project"}, {"formula": "Ti5Ge3", "space_group": "P6_3/mcm", "share_of_atoms": 0.183, "formation_energy_eV_per_atom": -0.75, "structure_is_from": "the Materials Project"}], "energy_above_that_mixture_meV_per_atom": 19}, "notes_on_the_results": {"notes": ["The relaxed crystal is itself among the listed phases, one from OQMD.", "No lower state came from starting with parallel or opposed spins."]}, "run_times": {"relaxation_and_ground_state": ["The learned potential PET-MAD, first guess at the structure, which DFT may not use (10 atoms): 12 s on 4 vCPUs (Intel Xeon).", "r²SCAN single point, 10 runs: from 6 s (10 atoms, 192 k-points, spin-polarised, light settings) to 49 s (20 atoms, 96 k-points, spin-polarised, light settings) on 4 vCPUs, summing to 2.9 min.", "r²SCAN single point (20 atoms, 96 k-points, spin-polarised, light settings): 24 s on 16 vCPUs (AMD EPYC).", "r²SCAN relaxation (10 atoms, 224 k-points, 4 steps): 9 s on 4 vCPUs (Intel Xeon 6975P-C).", "r²SCAN relaxation (10 atoms, 500 k-points, 4 steps): 8 s on 16 vCPUs (AMD EPYC).", "r²SCAN single point with band energies (10 atoms, 256 k-points, bands at 158 k-points): 23 s on 4 vCPUs (Intel Xeon Platinum 8488C).", "Together these used 23 vCPU-minutes."]}}